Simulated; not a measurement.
{"formula": "NaHIBr", "space_group": "Cm", "property": "refractive index and optical absorption", "method": {"name": "r²SCAN+rVV10 by independent particles, moved to HSE06's gap, without excitons, local fields, phonons or spin–orbit coupling", "program": "dft", "known_error": "In our tests on 54 crystals with direct gaps over 1.2 eV, it missed the refractive index measured below the gap by 3% on average, while Abbe numbers were about a quarter too high, and absorption near the edge was often only half the measured."}, "notes": ["If p, d or f levels of I form a band edge, spin–orbit coupling mixes them, which can shrink the spread between polarisations.", "The onsets rest on HSE06's gap, which is too narrow in such halides, and leave out excitons, which lower a real edge and so take back part of that error. In our tests on five, that gap lay from 1.5 eV under the measured edge of absorption to 0.3 above it.", "The remaining notes are on the crystal's structure and ground state.", "The gap of a halide in r²SCAN+rVV10 is typically 25 to 35% too narrow, by our tests.", "With spin–orbit coupling a gap in r²SCAN+rVV10 is usually too narrow, so it needn't be nearer the real one than the gap without."], "caution": "Some of these results are doubtful; see the notes after them.", "values": {"refractive_index_at_long_wavelengths": 1.87, "electronic_permittivity": 3.5, "refractive_index_at_589_nm": 1.93, "refractive_index_at_589_nm_by_polarisation": {"along b": 1.73, "perpendicular to the bc plane": 1.73, "along c": 2.28}, "birefringence_at_long_wavelengths": 0.478, "birefringence_at_589_nm": 0.551, "abbe_number": 21, "onset_of_direct_absorption_at_1_per_μm_eV": 4.81, "onset_above_band_gap_eV": 0.08, "onset_of_direct_absorption_at_10_per_μm_eV": 5.07, "direct_absorption_at_589_nm_per_μm": 0, "efficiency_of_an_ideal_solar_cell_0.5_μm_thick_by_direct_absorption_percent": 0.0}, "structure": {"cell": {"a": 7.329, "b": 4.788, "c": 7.483, "beta": 122.49}, "sites": [["Na", "2a", 0, 0, 0], ["H", "2a", 0.492, 0, 0.4588], ["I", "2a", 0.4875, 0, 0.7111], ["Br", "2a", 0.4767, 0, 0.2247]], "relaxed_in": "r²SCAN+rVV10", "starting_structure": "a calculated one from the Alexandria database"}, "ground_state": {"method": "r²SCAN+rVV10", "program": "dft", "energy_above_hull_meV_per_atom": 68, "magnetic_order": "none"}, "notes_on_the_results": {"notes": ["Every transition is moved up by 0.44 eV, which makes the least direct gap 4.77 eV, as in HSE06. The band gap in HSE06 is 4.73 eV, and without phonons nothing is absorbed between the two.", "The transition across r²SCAN+rVV10's least direct gap, at Γ, is allowed: its Kane energy 2|p|²/m is 4.16 eV, as a mean over polarisations.", "Some polarisation reaches 1 per μm at 4.78 eV, and at 5.02 eV all of them do, a spread of 0.24 eV. The first polarisation lies at 17° from c and the last along b, 90° apart.", "Up to 12 eV, the mean ε₂, smoothed by 0.1 eV, has peaks of 8.7 at 5.3 eV and 5.8 at 8.6 eV.", "Spin–orbit coupling, which is left out, narrows the least direct gap by 0.27 eV, and may move the onsets by as much.", "The remaining notes are on the crystal's structure and ground state.", "The crystal's relaxation moved far from the starting structure."]}, "run_times": {"this_property": ["HSE06 single point with band energies (4 atoms, 63 k-points, bands at 8 k-points): 10 s on 16 vCPUs (Intel Xeon).", "r²SCAN+rVV10 single point with independent-particle optics (4 atoms, 180 k-points, 38 bands, k·p interpolation between the k-points): 42 s on 4 vCPUs (Intel Xeon).", "r²SCAN+rVV10 single point with independent-particle optics (4 atoms, 180 k-points, 1 k-point for the optics, 11 empty bands): 24 s on 4 vCPUs (Intel Xeon).", "Together these used 7.1 vCPU-minutes."]}}